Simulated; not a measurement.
{"formula": "NbRhGa", "space_group": "P-6m2", "property": "optical response and colour of a metal", "method": {"name": "r²SCAN", "program": "dft", "known_error": "In our tests on 21 metals, its reflectance near 633 nm missed the measured one by 4 percentage points in the median, but by 19 to 28 in copper, TiN and AuAl₂, and in an earlier test by 38 in VN."}, "notes": ["The spectrum is that of independent particles, without local fields or spin–orbit coupling. The free electrons' damping isn't calculated, but taken as 0.1 eV. The transitions between bands are smeared by 0.1 eV, and their lifetimes, which would smooth peaks and dips, are left out.", "A reflectance is a flat surface's at normal incidence, and the colour is that of its mirror reflection in daylight. They and ε are means over polarisations. The film is free-standing and has that mean ε, and the sunlight is AM1.5G. The sphere is far smaller than the wavelength, and a value for a range is a mean over photon energy.", "The lowest plasmon is taken as the first energy at which ε₁ rises through zero with an ε₂ under 2, or under 5 if that zero is sharp. The strongest peak of energy loss can lie far higher. Over 8 eV ε₁ often grazes zero, so the plasmon can be many eV wide, and another zero could have counted. Its energy hasn't been tested against measurement."], "caution": "The crystal's structure or ground state is in some doubt; see the notes after the results.", "structure": {"cell": {"a": 4.323, "c": 2.829}, "sites": [["Nb", "1a", 0, 0, 0], ["Rh", "1d", "1/3", "2/3", 0.5], ["Ga", "1f", "2/3", "1/3", 0.5]], "relaxed_in": "r²SCAN", "starting_structure": "a calculated one from the Alexandria database"}, "values": {"unscreened_plasma_energy_of_free_electrons_eV": 5.63, "least_unscreened_plasma_energy_over_polarisations_eV": 4.66, "polarisation_of_plasmon_and_onset": "along c", "lowest_plasmon_eV": 13.65, "interband_onset_eV": null, "reflectance_percent": {"450 nm": 59, "550 nm": 59, "633 nm": 60, "650 nm": 60}, "permittivity_at_633_nm": {"ε1": 12, "ε2": 32}, "interband_ε2": {"0.5 eV": 9.7, "0.75 eV": 3.8, "1 eV": 8.0, "1.25 eV": 15, "1.5 eV": 26, "2 eV": 33, "3 eV": 15, "5 eV": 14}, "colour_CIELAB": {"L*": 81, "a*": 1, "b*": 1, "C*": 1}, "sunlight_absorbed_by_an_opaque_piece_percent": 42, "daylight_through_a_10_nm_film_percent": 13, "width_of_hyperbolic_range_eV": 0.04, "absorption_of_a_small_sphere_in_water_um2_per_um3": {"400 to 700 nm": 11, "700 to 1350 nm": 3.5}, "mean_interband_ε2_from_800_to_2500_nm": 11}, "ground_state": {"method": "r²SCAN", "program": "dft", "energy_above_hull_meV_per_atom": 54, "magnetic_order": "none"}, "notes_on_the_results": {"notes": ["The free electrons' plasma energy is 5.63 eV (4.7 across c and 7.2 along c). The plasmon is given for light polarised along c, where the crystal conducts best. That polarisation's ε₁ first rises through zero at 1.13 eV, but with an ε₂ of 13 that is too damped to count as a plasmon. The lowest zero that is sharp, or has little loss, is the plasmon at 13.65 eV.", "Up to 8 eV, the mean ε₂ of the transitions between bands has a local peak of 33 at 2.1 eV. For light polarised along c, the ε₂ of the transitions between bands is already over 1 at 0.3 eV, the lowest energy that is looked at, so no onset is given. A clear window, in which it stays under 1 just above the plasmon, is looked for only where the plasmon lies under 5 eV.", "At 633 nm, by axis, ε is 21 + 38i across c and −7.3 + 21i along c. Depending on the polarisation, it reflects 59% across c and 62% along c, a contrast of 3 points.", "Between 0.5 and 5 eV, a small sphere of it in water absorbs with its most prominent peak at 0.80 eV, where its cross-section for each volume is 7.1 μm² per μm³ and ε is −3.1 + 8.2i for the polarisation that absorbs most. By 5 eV that cross-section has risen further, to 38. The sphere's plasmon needs ε₁ near −3.5 and a small ε₂.", "From 3.06 eV to 3.88 eV, ε₁ is negative for one polarisation and positive for another, and that is the widest of several such stretches. But to count as hyperbolic it has to be larger in size than ε₂ in both, and no such range is 0.05 eV wide. Within that stretch it comes nearest at 3.48 eV, where ε is 2.2 + 17i across c and −2.2 + 16i along c.", "The remaining notes are on the crystal's structure and ground state.", "The crystal lies 54 meV per atom above another structure of this formula, one from OQMD in space group P6_3/mmc."]}, "run_times": {"this_property": ["r²SCAN single point with independent-particle optics (3 atoms, 1,500 k-points, 47 bands, k·p interpolation between the k-points): 22 s on 4 vCPUs (Intel Xeon)."]}}